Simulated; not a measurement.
{"formula": "Y2MoO6", "space_group": "C2/c", "property": "surface energy and band edges", "of": {"face": "(1 1 0)", "termination": "half a plane of O, with O at 1.22 Å, O at 1.43 Å, Mo at 1.52 Å, 2 O at 2.66 Å, Y at 2.87 Å, half a plane of O at 3.38 Å and Y at 3.59 Å beneath it as cut"}, "method": {"name": "r²SCAN on a slab, with HSE06 for the band edges that are marked so", "program": "dft", "known_error": "In our tests on ten faces, ionisation energies were on average 0.4 eV off in HSE06 and 0.8 in r²SCAN, and up to 1.1 and 1.7 too low (MgO), and seven faces' affinities 0.3 and 0.4 eV off on average, and up to 0.9 and 1.2; the surface energy is untested."}, "notes": ["The cut isn't flat, but goes round some atoms.", "The cut breaks 19.6 Y–O (2.39 to 2.54 Å) bonds per nm², for the two new faces together.", "The slab is bare and stoichiometric. A learned potential (PET-OMat) chose its cut and starting positions, from which r²SCAN relaxed it, with its middle held. A reconstruction may have been missed.", "The remaining notes are on the crystal's structure and ground state.", "The gap in r²SCAN is typically 20 to 30% too narrow, by our tests."], "values": {"surface_energy_J_per_m2": 0.9, "ionisation_energy_eV": 8.08, "electron_affinity_eV": 5.69, "ionisation_energy_hse06_eV": 8.83, "electron_affinity_hse06_eV": 5.41, "gap_at_face_eV": 2.39, "tensile_surface_stress_averaged_over_directions_N_per_m": 0.7, "outer_atoms_move_out_from_slab_middle_A": {"O": -0.07}}, "structure": {"cell": {"a": 16.382, "b": 11.033, "c": 5.353, "beta": 108.42}, "sites": [["Y", "4e", 0, 0.1076, 0.25], ["Y", "4e", 0, 0.6359, 0.25], ["Y", "8f", 0.1679, 0.1162, 0.8788], ["Mo", "8f", 0.1544, 0.3594, 0.4398], ["O", "8f", 0.0722, 0.2356, 0.5835], ["O", "8f", 0.08, 0.4683, 0.4872], ["O", "8f", 0.0917, 0.0187, 0.0784], ["O", "8f", 0.1061, 0.2799, 0.1339], ["O", "8f", 0.2279, 0.2963, 0.7411], ["O", "8f", 0.2354, 0.448, 0.3642]], "relaxed_in": "r²SCAN", "starting_structure": "a measured one from the Crystallography Open Database", "slab": {"atoms": 108, "thickness_A": 27.0, "surface_cell": {"a": 5.35, "b": 9.88, "gamma": 74.8}}}, "ground_state": {"method": "r²SCAN", "program": "dft", "energy_above_hull_meV_per_atom": 0, "magnetic_order": "none"}, "run_times": {"this_property": ["The learned potential PET-OMat, first guess at the structure, which DFT may not use (36 atoms): 14 s on 4 vCPUs (AMD EPYC).", "The learned potential PET-OMat, screening and relaxations of candidate slabs, 4 runs: from 2.5 min (at most 128 atoms, 1 face) to 11 min (at most 128 atoms, 12 faces) on 16 vCPUs (AMD EPYC), summing to 29 min.", "r²SCAN relaxation in a fixed cell, 6 runs (6 k-points, cell with vacuum): from 30 s (72 atoms, 6 steps) to 59 s (108 atoms, 7 steps) on 16 vCPUs, summing to 4.4 min.", "r²SCAN single point, 12 runs: from 9 s (36 atoms, 36 k-points) to 57 s (108 atoms, 8 k-points, cell with vacuum) on 16 vCPUs, summing to 5.0 min.", "r²SCAN single point with band energies, 3 runs (108 atoms, cell with vacuum): from 79 s (8 k-points, bands at 18 k-points) to 89 s (8 k-points, bands at 22 k-points) on 16 vCPUs (AMD EPYC), summing to 4.3 min.", "r²SCAN single point with band energies, 2 runs (36 atoms, bands at 1 k-point): 11 s (18 k-points) and 13 s (24 k-points) on 4 vCPUs (AMD EPYC).", "HSE06 single point with band energies (36 atoms, 24 k-points, bands at 1 k-point): 50 s on 16 vCPUs (AMD EPYC).", "HSE06 single point, 3 runs (72 atoms, cell with vacuum): from 38 min (3 k-points) to 3.6 h (6 k-points) on 16 vCPUs, summing to 5.7 h.", "Together these used 103 vCPU-hours.", "These runs were for 3 cuts of its faces together."]}}